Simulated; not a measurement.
{"formula": "Mn5Sb", "space_group": "Cmmm", "property": "magnetic moments under pressure", "method": {"name": "r²SCAN, from cells of slightly less and more volume with the shape and atoms relaxed, at 0 K", "program": "dft", "known_error": "In our tests of r²SCAN on three strongly magnetic metals, the net moment's fall with pressure was within 12% of the measured one in two of them, but three times too small in YFe₂, and in 29 crystals whose d ln m/d ln V was 1 or more, another meta-GGA found no magnetic order in half, and typically differed by a factor of two in the rest."}, "notes": ["r²SCAN can give V, Cr or Mn moments that are too large, or that the real metal lacks, and may then make it far too soft. In one test, on ten metals in which a third or more of the atoms were of those elements and had at least 1 μB, three bulk moduli were 24 to 43% below the measured ones, and the rest within 18%.", "The values leave out spin–orbit coupling.", "The remaining notes are on the crystal's structure and ground state.", "A non-collinear magnetic order, of which none was calculated, may be lower.", "r²SCAN can give a metal moments that are too large, or that the real one lacks, and can choose the wrong order.", "r²SCAN's large moments on Mn made several metals' volumes over 5% too large in our tests."], "caution": "The crystal's structure or ground state is in some doubt; see the notes after the results.", "values": {"log_moment_slope_with_log_volume": 0.71, "hydrostatic_bulk_modulus_GPa": 67.0}, "structure": {"cell": {"a": 4.039, "b": 11.588, "c": 4.033}, "sites": [["Mn", "2a", 0, 0, 0], ["Mn", "4i", 0, 0.3272, 0], ["Mn", "4j", 0, 0.1745, 0.5], ["Sb", "2c", 0.5, 0, 0.5]], "relaxed_in": "r²SCAN", "starting_structure": "a calculated one from the Alexandria database"}, "ground_state": {"method": "r²SCAN", "program": "dft", "energy_above_hull_meV_per_atom": 34, "magnetic_order": "ferrimagnetic", "kind_of_order_is_decided_in_this_method": false}, "notes_on_the_results": {"notes": ["With 2% less and more volume (steps of 0.02 in ln V), and the shape and atoms relaxed, in the same magnetic order, the pressure changes by +1.42 and −1.26 GPa, which is a bulk modulus of 67.0 GPa. Each 1% of volume changes a by 0.27%, b by 0.46% and c by 0.27%.", "The integral of the spin density's size, which is 3.27 μB per atom, changes by −1.44% when squeezed and by +1.42% when stretched, so d ln m/d ln V is 0.71. The net moment changes by −0.101 and +0.109 μB per formula unit.", "The remaining notes are on the crystal's structure and ground state.", "The magnetic order is undecided, since most of the net moment is that of Mn spins, alone or in chains or layers, on which the other spins' couplings largely cancel, and no order was obtained that differs only in that these alternate.", "In its magnetic order, a distortion shifts atoms by up to 0.05 Å, which is averaged out in the structure that is given."]}, "run_times": {"this_property": ["r²SCAN relaxation in a fixed cell, 8 runs (6 atoms, 864 k-points, spin-polarised): from 29 s (1 step) to 1.7 min (4 steps) on 16 vCPUs (Intel Xeon), summing to 7.3 min."]}}